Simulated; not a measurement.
{"series": "on α-cristobalite SiO₂(101) with 4.9 single silanols per nm²: first ZrL₄ binds at O–H and loses L as HL; and in this step H₂O₂ replaces the grafted group's L with OOH, releasing HL", "what_changes": "the ligand L", "about": "These values are gathered from the members' own records, and the series may have further members that aren't given here. A pair of members is compared in the methods that have both. The methods disagree on it if two put it in opposite orders, each by more than any stated margin, and it's otherwise too close to tell if one is within that margin. Signs are counted likewise. A percentage is null where the mean size is within the margin. Agreement between methods doesn't show that they're right.", "quantities": [{"quantity": "the adsorption energy, in eV", "methods_and_checks": [{"for": ["Cl", "NMe₂"], "about": "Plane-wave PAW DFT on slabs in VASP 6.6.1, with no zero-point terms. A learned potential proposed the structures, r²SCAN+rVV10 converged them, and any other method is a single point on those. This sort of step missed our check against measurements. Against 4 measured apparent activation energies, of silanes with silica's OH and of water with Al–CH₃, with zero-point terms added, r²SCAN+rVV10 was off by 0.27 eV on average (31% of their mean size), and too low in 2. On the same structures the error was 0.26 eV (30%) in HSE06-D3(BJ), 0.28 eV (33%) in rev-vdW-DF2, 0.48 eV (56%) in RPBE. Of 5 differences over 0.3 eV between those cases, r²SCAN+rVV10 had the right sign in 3, and was off by 0.45 eV (55%) on average. One reference was measured in supercritical CO₂, and one is our slope through two measured rates. No barrier of a metal precursor, or on a nitride, was checked. As a rough test of energies, one molecule's ligand exchanges in r²SCAN+rVV10 released this share of a whole cycle's measured heat, which includes the film's condensation: 72% for Al₂O₃. These checks, and any counts of repeated searches, are from calculations in our DFT code, another code. On our DFT code's structures for 81 cases, VASP's barriers and energies differed from that code's by a mean 0.016 eV in r²SCAN+rVV10 (1.4% of their mean size), by 0.009 eV or less in HSE06-D3(BJ) and RPBE (under 1%), and by 0.031 eV in rev-vdW-DF2 (3%). In the 38 quickest of 64 cases that were repeated whole, r²SCAN+rVV10's values differed by a median 0.013 eV (1%). But three of those searches ended with another path or site, and had values up to fourfold, or 1.5 eV, apart. RPBE has no dispersion term, so can put a state that dispersion binds, as it does a large adsorbed molecule, far too high. The methods' agreement is therefore also counted without it."}, {"for": ["NEtMe"], "about": "Plane-wave PAW DFT on slabs in VASP 6.6.1, with no zero-point terms. A learned potential proposed the structures, r²SCAN+rVV10 converged them, and any other method is a single point on those. This sort of step missed our check against measurements. Against 4 measured apparent activation energies, of silanes with silica's OH and of water with Al–CH₃, with zero-point terms added, r²SCAN+rVV10 was off by 0.27 eV on average (31% of their mean size), and too low in 2. On the same structures the error was 0.26 eV (30%) in HSE06-D3(BJ), 0.28 eV (33%) in rev-vdW-DF2, 0.48 eV (56%) in RPBE. Of 5 differences over 0.3 eV between those cases, r²SCAN+rVV10 had the right sign in 3, and was off by 0.45 eV (55%) on average. One reference was measured in supercritical CO₂, and one is our slope through two measured rates. No barrier of a metal precursor, or on a nitride, was checked. As a rough test of energies, one molecule's ligand exchanges in r²SCAN+rVV10 released this share of a whole cycle's measured heat, which includes the film's condensation: 72% for Al₂O₃. These checks, and any counts of repeated searches, are from calculations in our DFT code, another code. On our DFT code's structures for 81 cases, VASP's barriers and energies differed from that code's by a mean 0.016 eV in r²SCAN+rVV10 (1.4% of their mean size), by 0.009 eV or less in HSE06-D3(BJ) and RPBE (under 1%), and by 0.031 eV in rev-vdW-DF2 (3%). In the 38 quickest of 64 cases that were repeated whole, r²SCAN+rVV10's values differed by a median 0.013 eV (1%). But three of those searches ended with another path or site, and had values up to fourfold, or 1.5 eV, apart. RPBE has no dispersion term, so can put a state that dispersion binds, as it does a large adsorbed molecule, far too high. The methods' agreement is therefore also counted without it. A value “on a cluster” is a hybrid's on the slab, corrected to the named method on a cluster that is cut from it, and so isn't independent of that hybrid's."}], "members": [{"member": "Cl", "r²SCAN+rVV10": -1.03, "HSE06-D3(BJ)": -0.82, "rev-vdW-DF2": -0.92, "RPBE": -0.25}, {"member": "NEtMe", "note": "Its own record lists a doubt.", "r²SCAN+rVV10": -0.99, "HSE06-D3(BJ)": -0.85, "rev-vdW-DF2": -0.89, "RPBE": -0.23, "ωB97M-V on a cluster": -0.81}, {"member": "NMe₂", "note": "Its own record lists a doubt. It counts from a metastable form of the surface, which other members may not. Its path starts with one bond already parted, for which no saddle was located.", "r²SCAN+rVV10": -0.74, "HSE06-D3(BJ)": -0.53, "rev-vdW-DF2": -0.62, "RPBE": 0.07}], "agreement": {"margin": 0.03, "all methods but RPBE and ωB97M-V on a cluster": {"on_each_member's_sign": {"agree": 3, "disagree": 0}, "on_each_pair's_order": {"agree": 2, "disagree": 0, "too_close_to_tell": 1}}, "all methods": {"on_each_member's_sign": {"agree": 2, "disagree": 1}, "on_each_pair's_order": {"agree": 2, "disagree": 0, "too_close_to_tell": 1}}, "HSE06-D3(BJ) against r²SCAN+rVV10": {"on_each_member's_sign": {"agree": 3, "disagree": 0}, "on_each_pair's_order": {"agree": 2, "disagree": 0, "too_close_to_tell": 1}, "mean_difference": 0.187, "mean_absolute_difference_as_percent_of_the_mean_size": 20.3, "mean_absolute_difference_in_changes_between_members_as_percent_of_their_mean_size": 24.1}, "rev-vdW-DF2 against r²SCAN+rVV10": {"on_each_member's_sign": {"agree": 3, "disagree": 0}, "on_each_pair's_order": {"agree": 2, "disagree": 0, "too_close_to_tell": 1}, "mean_difference": 0.11, "mean_absolute_difference_as_percent_of_the_mean_size": 12.0, "mean_absolute_difference_in_changes_between_members_as_percent_of_their_mean_size": 6.9}, "RPBE against r²SCAN+rVV10": {"on_each_member's_sign": {"agree": 2, "disagree": 1}, "on_each_pair's_order": {"agree": 2, "disagree": 0, "too_close_to_tell": 1}, "mean_difference": 0.783, "mean_absolute_difference_as_percent_of_the_mean_size": 85.1, "mean_absolute_difference_in_changes_between_members_as_percent_of_their_mean_size": 17.2}}}, {"quantity": "the reaction energy, in eV", "methods_and_checks": [{"for": ["Cl", "NMe₂"], "about": "Plane-wave PAW DFT on slabs in VASP 6.6.1, with no zero-point terms. A learned potential proposed the structures, r²SCAN+rVV10 converged them, and any other method is a single point on those. This sort of step missed our check against measurements. Against 4 measured apparent activation energies, of silanes with silica's OH and of water with Al–CH₃, with zero-point terms added, r²SCAN+rVV10 was off by 0.27 eV on average (31% of their mean size), and too low in 2. On the same structures the error was 0.26 eV (30%) in HSE06-D3(BJ), 0.28 eV (33%) in rev-vdW-DF2, 0.48 eV (56%) in RPBE. Of 5 differences over 0.3 eV between those cases, r²SCAN+rVV10 had the right sign in 3, and was off by 0.45 eV (55%) on average. One reference was measured in supercritical CO₂, and one is our slope through two measured rates. No barrier of a metal precursor, or on a nitride, was checked. As a rough test of energies, one molecule's ligand exchanges in r²SCAN+rVV10 released this share of a whole cycle's measured heat, which includes the film's condensation: 72% for Al₂O₃. These checks, and any counts of repeated searches, are from calculations in our DFT code, another code. On our DFT code's structures for 81 cases, VASP's barriers and energies differed from that code's by a mean 0.016 eV in r²SCAN+rVV10 (1.4% of their mean size), by 0.009 eV or less in HSE06-D3(BJ) and RPBE (under 1%), and by 0.031 eV in rev-vdW-DF2 (3%). In the 38 quickest of 64 cases that were repeated whole, r²SCAN+rVV10's values differed by a median 0.013 eV (1%). But three of those searches ended with another path or site, and had values up to fourfold, or 1.5 eV, apart. RPBE has no dispersion term, so can put a state that dispersion binds, as it does a large adsorbed molecule, far too high. The methods' agreement is therefore also counted without it."}, {"for": ["NEtMe"], "about": "Plane-wave PAW DFT on slabs in VASP 6.6.1, with no zero-point terms. A learned potential proposed the structures, r²SCAN+rVV10 converged them, and any other method is a single point on those. This sort of step missed our check against measurements. Against 4 measured apparent activation energies, of silanes with silica's OH and of water with Al–CH₃, with zero-point terms added, r²SCAN+rVV10 was off by 0.27 eV on average (31% of their mean size), and too low in 2. On the same structures the error was 0.26 eV (30%) in HSE06-D3(BJ), 0.28 eV (33%) in rev-vdW-DF2, 0.48 eV (56%) in RPBE. Of 5 differences over 0.3 eV between those cases, r²SCAN+rVV10 had the right sign in 3, and was off by 0.45 eV (55%) on average. One reference was measured in supercritical CO₂, and one is our slope through two measured rates. No barrier of a metal precursor, or on a nitride, was checked. As a rough test of energies, one molecule's ligand exchanges in r²SCAN+rVV10 released this share of a whole cycle's measured heat, which includes the film's condensation: 72% for Al₂O₃. These checks, and any counts of repeated searches, are from calculations in our DFT code, another code. On our DFT code's structures for 81 cases, VASP's barriers and energies differed from that code's by a mean 0.016 eV in r²SCAN+rVV10 (1.4% of their mean size), by 0.009 eV or less in HSE06-D3(BJ) and RPBE (under 1%), and by 0.031 eV in rev-vdW-DF2 (3%). In the 38 quickest of 64 cases that were repeated whole, r²SCAN+rVV10's values differed by a median 0.013 eV (1%). But three of those searches ended with another path or site, and had values up to fourfold, or 1.5 eV, apart. RPBE has no dispersion term, so can put a state that dispersion binds, as it does a large adsorbed molecule, far too high. The methods' agreement is therefore also counted without it. A value “on a cluster” is a hybrid's on the slab, corrected to the named method on a cluster that is cut from it, and so isn't independent of that hybrid's."}], "members": [{"member": "Cl", "r²SCAN+rVV10": -0.1, "HSE06-D3(BJ)": 0.07, "rev-vdW-DF2": -0.07, "RPBE": 0.09}, {"member": "NEtMe", "note": "Its own record lists a doubt.", "r²SCAN+rVV10": -1.07, "HSE06-D3(BJ)": -0.94, "rev-vdW-DF2": -1.02, "RPBE": -1.43}, {"member": "NMe₂", "note": "Its own record lists a doubt. It counts from a metastable form of the surface, which other members may not.", "r²SCAN+rVV10": -1.14, "HSE06-D3(BJ)": -0.99, "rev-vdW-DF2": -1.06, "RPBE": -1.16}], "agreement": {"margin": 0.03, "all methods but RPBE": {"on_each_member's_sign": {"agree": 2, "disagree": 1}, "on_each_pair's_order": {"agree": 3, "disagree": 0}}, "all methods": {"on_each_member's_sign": {"agree": 2, "disagree": 1}, "on_each_pair's_order": {"agree": 2, "disagree": 1}}, "HSE06-D3(BJ) against r²SCAN+rVV10": {"on_each_member's_sign": {"agree": 2, "disagree": 1}, "on_each_pair's_order": {"agree": 3, "disagree": 0}, "mean_difference": 0.15, "mean_absolute_difference_as_percent_of_the_mean_size": 19.5, "mean_absolute_difference_in_changes_between_members_as_percent_of_their_mean_size": 3.8}, "rev-vdW-DF2 against r²SCAN+rVV10": {"on_each_member's_sign": {"agree": 3, "disagree": 0}, "on_each_pair's_order": {"agree": 3, "disagree": 0}, "mean_difference": 0.0533, "mean_absolute_difference_as_percent_of_the_mean_size": 6.9, "mean_absolute_difference_in_changes_between_members_as_percent_of_their_mean_size": 4.8}, "RPBE against r²SCAN+rVV10": {"on_each_member's_sign": {"agree": 2, "disagree": 1}, "on_each_pair's_order": {"agree": 2, "disagree": 1}, "mean_difference": -0.0633, "mean_absolute_difference_as_percent_of_the_mean_size": 24.7, "mean_absolute_difference_in_changes_between_members_as_percent_of_their_mean_size": 52.9}}}]}